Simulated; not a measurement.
{"formula": "Be4TeO7", "space_group": "F-43m", "property": "refractive index and optical absorption", "method": {"name": "r²SCAN by independent particles, moved to HSE06's gap, without excitons, local fields, phonons or spin–orbit coupling", "program": "dft", "known_error": "In our tests on 54 crystals with direct gaps over 1.2 eV, it missed the refractive index measured below the gap by 3% on average, while Abbe numbers were about a quarter too high, and absorption near the edge was often only half the measured."}, "notes": ["If p, d or f levels of Te form a band edge, spin–orbit coupling mixes them, which can brighten a weak or forbidden transition, though not one that parity forbids.", "The onsets share the error of HSE06's gap. In our tests on 150 semiconductors to which it gave 1 to 4 eV, HSE06 missed the measured gap by 0.3 eV on average, and was up to about 1 eV too narrow in ionic ones.", "The remaining notes are on the crystal's structure and ground state.", "The gap in r²SCAN is typically 20 to 30% too narrow, by our tests."], "structure": {"cell": {"a": 7.581}, "sites": [["Be", "16e", 0.373, 0.373, 0.373], ["Te", "4a", 0, 0, 0], ["O", "4c", 0.25, 0.25, 0.25], ["O", "24f", 0.2533, 0, 0]], "relaxed_in": "r²SCAN", "starting_structure": "a measured one from the Crystallography Open Database"}, "values": {"refractive_index_at_long_wavelengths": 1.74, "electronic_permittivity": 3.02, "refractive_index_at_589_nm": 1.76, "abbe_number": 55, "onset_of_direct_absorption_at_1_per_μm_eV": 4.55, "onset_above_band_gap_eV": 1.02, "onset_of_direct_absorption_at_10_per_μm_eV": 6.07, "direct_absorption_at_589_nm_per_μm": 0, "efficiency_of_an_ideal_solar_cell_0.5_μm_thick_by_direct_absorption_percent": 0.0}, "ground_state": {"method": "r²SCAN", "program": "dft", "energy_above_hull_meV_per_atom": 0, "magnetic_order": "none"}, "notes_on_the_results": {"notes": ["Every transition is moved up by 1.14 eV, which makes the least direct gap 3.53 eV, as in HSE06. That is also its band gap.", "The transition across r²SCAN's least direct gap, at Γ, is forbidden or nearly so: its Kane energy 2|p|²/m is under 0.01 eV. The first transition at that point whose mean Kane energy is 1 eV or more lies 1.00 eV higher.", "Direct absorption that is under 1 per μm, but can still matter in a thick piece, begins at the least direct gap of 3.53 eV.", "Up to 11 eV, the mean ε₂, smoothed, has peaks of 0.93 at 7.2 eV and 3.1 at 10.6 eV."]}, "run_times": {"this_property": ["HSE06 single point with band energies (12 atoms, 5×5×5 k-mesh, bands at 3 k-points): 17 s on 16 vCPUs (AMD EPYC).", "r²SCAN single point with independent-particle optics, 2 runs (12 atoms, 6×6×6 k-mesh): 4 s (1 k-point for the optics, 16 empty bands) and 16 s (29 empty bands) on 4 vCPUs (AMD EPYC).", "Together these used 5.9 vCPU-minutes."]}}